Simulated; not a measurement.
{"formula": "Y2NiMnO6", "space_group": "P2_1/c", "property": "dielectric response", "method": {"name": "r²SCAN+U (U = 2.4 eV on Ni and 1.7 eV on Mn) finite displacements for the vibrations and the Born charges, by forces and Berry phases, and HSE06 perturbation theory for the electronic permittivity, at 0 K, in its magnetic order", "program": "dft", "known_error": "In our tests of this method on magnetic insulators in which HSE06 gave a value, most of them with a U, the electronic permittivity was typically 5% from the measured one (12 crystals, whose mean errors reached 10%), and the static one typically 7% (15, many measured at room temperature, whose mean errors reached 21%)."}, "notes": ["Perturbation theory here doesn't take r²SCAN with spin, so the electronic permittivity is HSE06's, on the same structure.", "The indices and the reflectance, at normal incidence, hold well below the gap and above the vibrations, and the polarisability is by Clausius and Mossotti's relation. A single permittivity is a mean over directions, and the single index and the reflectance follow from the mean electronic permittivity. The principal indices are listed lowest first, and the birefringence is their spread.", "Tensors have x along a and y in the plane of a and b, and a Born tensor is that of the atom at its site's listed position, with a row for each direction of the field. An element's sites are numbered in the structure's order.", "The listed frequencies are harmonic, at Γ and transverse, with each degenerate set given once. Stability away from Γ wasn't calculated.", "The remaining notes are on the crystal's structure and ground state.", "In our tests on oxides, the gap in r²SCAN with a U missed measured ones by 0.5 eV on average, and was about as often too wide as too narrow.", "r²SCAN+U can choose the wrong magnetic order, or give one to a crystal that really has none."], "values": {"static_permittivity": 16.7, "electronic_permittivity": 5.29, "ionic_permittivity": 11.4, "refractive_index": 2.3, "principal_refractive_indices": [2.271, 2.301, 2.326], "birefringence": 0.055, "reflectance_below_the_gap": 0.155, "electronic_polarisability_Å3_per_formula_unit": 15.2, "static_permittivity_tensor": [[17.4, 0, -0.1], [0, 15.6, 0], [-0.1, 0, 16.9]], "electronic_permittivity_tensor": [[5.27, 0, 0.05], [0, 5.41, 0], [0.05, 0, 5.18]], "born_charges_e": [{"site": "Y", "mean": 3.9, "tensor": [[4.02, 0.22, 0.21], [0.25, 3.98, 0.09], [-0.13, 0.38, 3.71]]}, {"site": "Ni", "mean": 2.33, "tensor": [[2.22, 0.16, -0.14], [-0.09, 2.45, 0.04], [0.18, 0.09, 2.3]]}, {"site": "Mn", "mean": 3.99, "tensor": [[3.92, 0.4, 0.43], [-0.11, 4.05, -0.13], [-0.31, -0.15, 3.98]]}, {"site": "O1", "mean": -2.34, "tensor": [[-2.76, 0.46, -0.2], [0.65, -2.33, 0.2], [-0.14, -0.03, -1.91]]}, {"site": "O2", "mean": -2.37, "tensor": [[-2.15, -0.72, -0.45], [-0.47, -3.1, -0.56], [-0.24, -0.34, -1.87]]}, {"site": "O3", "mean": -2.35, "tensor": [[-2.18, 0.27, 0.3], [0.34, -1.8, 0.2], [0.57, 0.27, -3.06]]}], "infrared_active_frequencies_cm-1": [109, 148, 164, 183, 183, 194, 200, 210, 229, 270, 272, 276, 292, 301, 303, 326, 354, 370, 389, 409, 417, 432, 444, 460, 483, 508, 524, 527, 542, 556, 564, 574, 595], "permittivity_that_each_adds": [0.01, 0.08, 0.03, 0.29, 0.0, 1.68, 1.47, 0.06, 0.31, 0.26, 1.15, 0.25, 0.76, 0.01, 0.9, 0.0, 0.0, 0.0, 0.08, 0.25, 0.1, 0.5, 0.87, 0.86, 0.36, 0.14, 0.04, 0.01, 0.27, 0.01, 0.27, 0.36, 0.01], "other_optical_frequencies_cm-1": [140, 145, 173, 181, 190, 218, 267, 279, 310, 312, 349, 350, 418, 420, 467, 486, 490, 507, 515, 521, 547, 607, 638, 645], "highest_polar_longitudinal_frequency_cm-1": 697}, "structure": {"cell": {"a": 5.225, "b": 5.543, "c": 9.104, "beta": 124.6}, "sites": [["Y", "4e", 0.2303, 0.0707, 0.7489], ["Ni", "2a", 0, 0, 0], ["Mn", "2d", 0.5, 0, 0.5], ["O", "4e", 0.1515, 0.1874, 0.4488], ["O", "4e", 0.2613, 0.7084, 0.444], ["O", "4e", 0.3637, 0.035, 0.2582]], "relaxed_in": "r²SCAN+U (U = 2.4 eV on Ni and 1.7 eV on Mn)", "starting_structure": "a calculated one from the Materials Project"}, "ground_state": {"method": "r²SCAN+U", "program": "dft", "energy_above_hull_meV_per_atom": 0, "magnetic_order": "ferromagnetic"}, "notes_on_the_results": {"notes": ["Of the 11.4 that the ions add to the mean permittivity, 1.68 comes from the vibration at 194 cm⁻¹ (kinetic energy 49% Y, 22% Ni and 19% O), 1.47 from that at 200 cm⁻¹ (48% Y, 27% Ni and 18% O) and 1.15 from that at 272 cm⁻¹ (56% Ni, 32% O and 11% Mn). The lowest vibration that adds 0.1 or more is at 183 cm⁻¹ (43% Ni, 31% O and 24% Mn), and adds 0.29. The polar vibrations' mean frequency, weighted by what each adds and taken over inverse squares, is 267 cm⁻¹.", "The lowest optical vibration's kinetic energy is 70% Y and 16% O, and the highest one's 100% O.", "The structure's symmetry forbids piezoelectricity.", "For comparison, the crystal was relaxed again and calculated wholly in PBEsol, with a U of 3.9 eV on Mn and 6.2 eV on Ni. Its volume there is 0.8% smaller. That gives a mean electronic permittivity of 6.27 and a static one of 17.7, with the lowest vibration at 105 cm⁻¹. That relaxation, and any run in PBEsol with phonons or Berry phases, count in this record's times, but not in its values."]}, "run_times": {"this_property": ["r²SCAN+U finite-difference Γ-point phonons with their ground state (20 atoms, 72 k-points, spin-polarised): 12 min on 16 vCPUs (AMD EPYC).", "r²SCAN+U single point with Berry-phase polarisation, 31 runs (20 atoms, 144 k-points, spin-polarised): 70 s to 2.7 min each on 16 vCPUs, summing to 66 min.", "HSE06 single point (20 atoms, 24 k-points, spin-polarised): 35 s on 16 vCPUs (AMD EPYC).", "HSE06 DFPT permittivity and Born charges with their ground state (20 atoms, 24 k-points, 192-point k-mesh for the field's response in a reduced basis, 18-point k-mesh for the exact exchange in that response, spin-polarised): 64 min on 32 vCPUs (AMD EPYC).", "PBEsol+U single point (20 atoms, 48 k-points, spin-polarised): 13 s on 4 vCPUs (AMD EPYC).", "PBEsol+U single point (20 atoms, 200 k-points, spin-polarised): 19 s on 16 vCPUs (AMD EPYC).", "PBEsol+U relaxation (20 atoms, 48 k-points, spin-polarised, 6 steps): 13 s on 16 vCPUs (AMD EPYC).", "PBEsol+U single point with band energies, 4 runs (20 atoms, 200 k-points, spin-polarised): from 13 s (bands at 10 k-points) to 25 s (bands at 115 k-points) on 16 vCPUs, summing to 85 s.", "PBEsol+U DFPT Γ-point phonons, permittivity and Born charges with their ground state (20 atoms, 72 k-points, 384-point k-mesh for the field's response in a reduced basis, spin-polarised): 24 min on 16 vCPUs (AMD EPYC).", "Together these used 62 vCPU-hours."]}}